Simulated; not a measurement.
{"formula": "Zr2Pt2GaSb", "space_group": "I-42d", "property": "electric field gradients and quadrupole couplings", "method": {"name": "r²SCAN", "program": "dft", "known_error": "In our tests on 74 crystals, 83 quadrupole couplings of various elements lay typically 10% from the measured ones, and within 25% four times in five, though small ones can be far off."}, "notes": ["The gradients are for atoms at rest. Vzz is the tensor's principal value of largest size. A coupling is the size of eQVzz/h, for the isotope's tabulated quadrupole moment Q (Stone, IAEA, INDC(NDS)-0833, 2021).", "Spin–orbit coupling is left out, which can move the gradients at and beside Pt and Sb. In our tests it moved some heavy elements' by next to nothing, and Bi's in Bi₂Se₃ by over half.", "The remaining notes are on the crystal's structure and ground state.", "In an intermetallic compound, boride, carbide or silicide of a transition metal, the gap in r²SCAN can be too wide as well as too narrow.", "With spin–orbit coupling a gap in r²SCAN is usually too narrow, so it needn't be nearer the real one than the gap without."], "caution": "Some of these results are doubtful; see the notes after them.", "structure": {"cell": {"a": 6.292, "c": 12.567}, "sites": [["Zr", "8c", 0, 0, 0.2446], ["Pt", "8d", 0.2443, 0.25, 0.125], ["Ga", "4a", 0, 0, 0], ["Sb", "4b", 0, 0, 0.5]], "relaxed_in": "r²SCAN", "starting_structure": "a calculated one from the Open Quantum Materials Database"}, "values": {"sites": {"Zr": {"Vzz_1e21_V_per_m2": -2.83, "asymmetry": 0.94, "isotope": "91Zr", "quadrupole_coupling_size_MHz": 12.0, "highest_NQR_line_MHz": 3.21}, "Pt": {"Vzz_1e21_V_per_m2": null}, "Ga": {"Vzz_1e21_V_per_m2": -0.63, "asymmetry": 0.0, "isotope": "69Ga", "quadrupole_coupling_size_MHz": 2.61, "highest_NQR_line_MHz": 1.31}, "Sb": {"Vzz_1e21_V_per_m2": 1.61, "asymmetry": 0.0, "Vzz_axis": "along c", "isotope": "121Sb", "quadrupole_coupling_size_MHz": 21.1, "highest_NQR_line_MHz": 6.33}}}, "ground_state": {"method": "r²SCAN", "program": "dft", "energy_above_hull_meV_per_atom": 0, "magnetic_order": "none"}, "notes_on_the_results": {"notes": ["In 10²¹ V/m², Vzz comes out as −16.3 (asymmetry 0.79) at Pt. That isn't given as a value, since it's what is left of large parts that cancel, on which our codes have disagreed.", "By Löwdin's projections, Sb's p orbital along the axis of Vzz holds 1.24 electrons, and the two across it 1.24 each on average. These counts move charge from anions to cations, so they compare only between sites with like neighbours, and to about 0.03 electron. In our tests an imbalance of under 0.2 electron followed the gradient poorly.", "Where the asymmetry is near 1, Vzz's sign and axis say little."]}, "run_times": {"this_property": ["r²SCAN single point with electric field gradients (12 atoms, 147 k-points): 22 s on 4 vCPUs (AMD EPYC).", "r²SCAN single point (12 atoms, 147 k-points): 31 s on 4 vCPUs (AMD EPYC).", "Together these used 3.5 vCPU-minutes."]}}